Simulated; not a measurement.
{"formula": "Ca3NF3", "space_group": "Pm-3m", "property": "refractive index and optical absorption", "method": {"name": "r²SCAN by independent particles, moved to HSE06's gap, without excitons, local fields, phonons or spin–orbit coupling", "program": "dft", "known_error": "In our tests on 54 crystals with direct gaps over 1.2 eV, it missed the refractive index measured below the gap by 3% on average, while Abbe numbers were about a quarter too high, and absorption near the edge was often only half the measured."}, "notes": ["The onsets share the error of HSE06's gap. In our tests on 150 semiconductors to which it gave 1 to 4 eV, HSE06 missed the measured gap by 0.3 eV on average, and was up to about 1 eV too narrow in ionic ones.", "The remaining notes are on the crystal's structure and ground state.", "The gap in r²SCAN is typically 20 to 30% too narrow, by our tests."], "values": {"refractive_index_at_long_wavelengths": 1.75, "electronic_permittivity": 3.05, "refractive_index_at_589_nm": 1.8, "abbe_number": 17, "onset_of_direct_absorption_at_1_per_μm_eV": 3.45, "onset_above_band_gap_eV": 0.08, "onset_of_direct_absorption_at_10_per_μm_eV": 3.83, "direct_absorption_at_589_nm_per_μm": 0, "efficiency_of_an_ideal_solar_cell_0.5_μm_thick_by_direct_absorption_percent": 1.5}, "structure": {"cell": {"a": 4.78}, "sites": [["Ca", "3c", 0, 0.5, 0.5], ["N", "1b", 0.5, 0.5, 0.5], ["F", "3d", 0.5, 0, 0]], "relaxed_in": "r²SCAN", "starting_structure": "a calculated one, made by putting other elements into a structure from the Materials Project or the Crystallography Open Database and relaxing it with the learned potential PET-OMat"}, "ground_state": {"method": "r²SCAN", "program": "dft", "energy_above_hull_meV_per_atom": 33, "magnetic_order": "none"}, "notes_on_the_results": {"notes": ["Every transition is moved up by 0.79 eV, which makes the least direct gap 3.37 eV, as in HSE06. That is also its band gap.", "The transition across r²SCAN's least direct gap, at Γ, is allowed: its Kane energy 2|p|²/m is 1.24 eV, as a mean over polarisations. That is summed over the 3 transitions within about 0.03 eV of the lowest.", "Up to 10 eV, the mean ε₂, smoothed, has peaks of 2.0 at 4.5 eV, 1.8 at 6.7 eV, 2.0 at 8.2 eV and 4.9 at 9.1 eV."]}, "run_times": {"this_property": ["HSE06 single point with band energies (7 atoms, 5×5×5 k-mesh, bands at 1 k-point): 12 s on 16 vCPUs (AMD EPYC).", "r²SCAN single point with independent-particle optics, 2 runs (7 atoms, 128 k-points): 5 s (1 k-point for the optics, 28 empty bands) and 26 s (39 empty bands) on 4 vCPUs (AMD EPYC).", "Together these used 5.3 vCPU-minutes."]}}